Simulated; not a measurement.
{"formula": "BaBiSe3", "space_group": "C2/m", "property": "orbital make-up of the electronic states", "method": {"name": "r²SCAN+rVV10, with Löwdin's projections of the states", "program": "our DFT code", "known_error": "In our tests on 61 crystals, our DFT code and VASP agreed within 0.05 eV on a centre and 1 point on a share nine times in ten, but another choice of orbitals often changes a share by 10 to 60% of itself, and typically moves a centre by 0.1 eV, or by 0.3 for an early metal's d and 0.7 for a metal's p."}, "notes": ["Our DFT code projects the states on free atoms' orbitals, made orthogonal by Löwdin's method, and our own script averages over energy, so counts and shares are approximate.", "A shell's centre is the mean energy of the middle 80% of its filled states, over all its element's atoms, and its marks are the means around their 10% and 90% points. Its count includes its share of the bonds, so a formally empty shell has one too.", "Energies are from the valence-band top, and states are counted down to −17 eV. A shell may have gaps between its marks, so its centre is a mean and needn't be a level. Weight in a distant band can pull a mark far out, and the centre too.", "The shares of the highest filled and the lowest empty state are means over any states that are degenerate with them. Those within 0.3 eV can differ, since a flatter band nearby can outweigh that state.", "The rest of the states lies in shells that aren't named, such as most elements' outer s, or in no orbital, as between the atoms. Most metals' empty p shells aren't projected on, so their neighbours' counts and shares take in part of that weight.", "The empty d shell of Ba is projected on for the shares, and not for the counts.", "The d shell of Ba is wide enough to take in part of the neighbours' states, so its weight in the filled states can be too high.", "These states are calculated without spin–orbit coupling, which would split Ba 5p, Bi 6p and Se 4p.", "The remaining notes are on the crystal's structure and ground state.", "Without spin–orbit coupling, the gap in r²SCAN+rVV10 of a compound of Pb, Bi or Po can be far wider than the real one, as it is in PbTe and Bi₂Te₃.", "With spin–orbit coupling a gap in r²SCAN+rVV10 is usually too narrow, so it needn't be nearer the real one than the gap without."], "structure": {"cell": {"a": 15.384, "b": 5.85, "c": 8.028, "beta": 111.49}, "sites": [["Ba", "4i", 0.1132, 0, 0.3294], ["Bi", "4i", 0.3412, 0, 0.1103], ["Se", "4i", 0.1382, 0, 0.9246], ["Se", "4i", 0.3378, 0, 0.4386], ["Se", "4i", 0.4592, 0, 0.8389]], "relaxed_in": "r²SCAN+rVV10", "starting_structure": "a calculated one from the Alexandria database"}, "values": {"filled_shells": {"Ba 5p": {"electrons_per_atom": 6.0, "centre_eV": -12.7, "lower_mark_eV": -13.2, "upper_mark_eV": -11.9}, "Bi 6s": {"electrons_per_atom": 1.9, "centre_eV": -10.28, "lower_mark_eV": -13.4, "upper_mark_eV": -4.0}, "Bi 6p": {"electrons_per_atom": 2.3, "centre_eV": null, "lower_mark_eV": null, "upper_mark_eV": -1.6}, "Se 4p": {"electrons_per_atom": 4.8, "centre_eV": -1.91, "lower_mark_eV": -4.6, "upper_mark_eV": -0.6}}, "shares_within_0.3_eV_of_the_valence_band_top_percent": {"Se 4p": 79, "Bi 6s": 11, "Bi 6p": 5, "Ba 5d": 3, "the rest": 2}, "shares_within_0.3_eV_of_the_conduction_band_bottom_percent": {"Bi 6p": 67, "Se 4p": 17, "Ba 5d": 3, "Bi 6s": 1, "the rest": 13}, "shares_of_the_highest_filled_state_percent": {"Se 4p": 77, "Bi 6s": 14, "Ba 5d": 4, "Bi 6p": 3, "the rest": 2}, "shares_of_the_lowest_empty_state_percent": {"Bi 6p": 75, "Se 4p": 9, "Ba 5d": 2, "the rest": 14}}, "ground_state": {"method": "r²SCAN+rVV10", "program": "our DFT code", "energy_above_hull_meV_per_atom": 112, "magnetic_order": "none"}, "notes_on_the_results": {"notes": ["Part of Bi 6p lies far down, among the s bands, which pull its lower mark down to −10.9 eV, and can pull its centre too, which comes out at −3.78 eV, so neither is given as a value.", "The highest energy at which Ba 5p holds most of the states is −12.45 eV, with no empty range between that and the next filled states.", "The remaining notes are on the crystal's structure and ground state.", "The crystal lies 112 meV per atom above another structure of this formula, one from Alexandria in space group P2_12_12_1."]}, "run_times": {"this_property": ["Our DFT code, r²SCAN+rVV10 single point with density of states, 2 runs (10 atoms, 100 k-points, 800-point k-mesh for the density of states): 49 to 67 s each on 16 vCPUs (Intel Xeon).", "Of these, the runs added for the analysis of the shells (methods run: r²SCAN+rVV10) used 18 vCPU-minutes.", "Of these, the runs added for the analysis of the band edges (methods run: r²SCAN+rVV10) used 13 vCPU-minutes.", "A calculation may also rest on runs that weren't added for it."]}}